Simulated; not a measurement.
{"formula": "Sb2AsS2", "space_group": "C2/m", "property": "infrared spectrum", "method": {"name": "r²SCAN+rVV10, from the harmonic vibrations at Γ and the Born charges, with the response to a field in r²SCAN", "program": "dft", "known_error": "In our tests of r²SCAN on 200 measured infrared and Raman lines of 41 crystals, half of the frequencies were within 1.6% and nine in ten within 7%, soft ones worst, but no intensity was compared with a measurement."}, "notes": ["By symmetry, the optical modes are 10Ag + 5Bg, seen in Raman spectra alone; and 4Au + 8Bu, seen in infrared spectra alone.", "The lines are at their harmonic, transverse frequencies. Stability away from Γ wasn't calculated. Only some are described one by one, mostly the strongest. Intensities are areas, averaged over directions and for a mole of the formula as it's written. A relative one has the largest as 100, and is null where symmetry forbids the line. Brackets give the direction of the field that is absorbed. Only the main shares of the kinetic energy are given. A line with no motion named may still stretch bonds.", "The values leave out spin–orbit coupling."], "caution": "The crystal's structure or ground state is in some doubt; see the notes after the results.", "values": {"infrared_active_lines": 12, "strongest_line_cm-1": 109, "its_intensity_km_per_mol": 986, "total_intensity_km_per_mol": 2868, "highest_polar_longitudinal_frequency_cm-1": 343, "lines": [{"frequency_cm-1": 26, "symmetry": "Au (∥ b)", "relative_intensity": 26, "raman_active": false, "kinetic_energy": "Sb 85%"}, {"frequency_cm-1": 85, "symmetry": "Bu (⊥ b)", "relative_intensity": 9, "raman_active": false, "kinetic_energy": "Sb 67%, S 28%"}, {"frequency_cm-1": 97, "symmetry": "Bu (⊥ b)", "relative_intensity": 7, "raman_active": false, "kinetic_energy": "As 64%, Sb 31%"}, {"frequency_cm-1": 109, "symmetry": "Au (∥ b)", "relative_intensity": 100, "raman_active": false, "kinetic_energy": "S 83%", "motion": "stretches Sb–S"}, {"frequency_cm-1": 200, "symmetry": "Bu (⊥ b)", "relative_intensity": 68, "raman_active": false, "kinetic_energy": "S 48%, Sb 38%", "motion": "stretches Sb–S"}, {"frequency_cm-1": 213, "symmetry": "Bu (⊥ b)", "relative_intensity": 4, "raman_active": false, "kinetic_energy": "As 43%, Sb 32%, S 25%"}, {"frequency_cm-1": 222, "symmetry": "Bu (⊥ b)", "relative_intensity": 3, "raman_active": false, "kinetic_energy": "S 84%", "motion": "stretches Sb–S"}, {"frequency_cm-1": 285, "symmetry": "Bu (⊥ b)", "relative_intensity": 33, "raman_active": false, "kinetic_energy": "S 86%", "motion": "stretches Sb–S"}, {"frequency_cm-1": 325, "symmetry": "Bu (⊥ b)", "relative_intensity": 35, "raman_active": false, "kinetic_energy": "S 80%, Sb 20%", "motion": "stretches Sb–S"}, {"frequency_cm-1": 327, "symmetry": "Ag", "relative_intensity": null, "raman_active": true, "kinetic_energy": "S 89%", "motion": "stretches Sb–S"}], "all_absorbing_lines_cm-1": [26, 51, 85, 97, 109, 187, 200, 202, 213, 222, 285, 325], "their_relative_intensities": [26, 0, 9, 7, 100, 2, 68, 3, 4, 3, 33, 35]}, "structure": {"cell": {"a": 10.886, "b": 3.95, "c": 12.747, "beta": 116.44}, "sites": [["Sb", "4i", 0.0499, 0, 0.3301], ["Sb", "4i", 0.1909, 0, 0.1011], ["As", "4i", 0.3949, 0, 0.5117], ["S", "4i", 0.2037, 0, 0.7369], ["S", "4i", 0.3996, 0, 0.0747]], "relaxed_in": "r²SCAN+rVV10", "starting_structure": "a measured one from the Crystallography Open Database"}, "ground_state": {"method": "r²SCAN+rVV10", "program": "dft", "energy_above_hull_meV_per_atom": 0, "magnetic_order": "none"}, "notes_on_the_results": {"notes": ["The Born charges, as means over directions and each element's atoms, are 3.54 for Sb, −0.76 for As and −3.16 for S.", "The remaining notes are on the crystal's structure and ground state.", "In r²SCAN+rVV10, a gap as narrow as this crystal's is often half the real one, or less."]}, "run_times": {"this_property": ["r²SCAN+rVV10 finite-difference Γ-point phonons with their ground state, 2 runs (10 atoms): 4.3 min (180 k-points) and 20 min (735 k-points) on 16 vCPUs (AMD EPYC).", "r²SCAN DFPT permittivity and Born charges with their ground state (10 atoms, 180 k-points, 288-point k-mesh for the field's response in a reduced basis): 6.2 min on 16 vCPUs (Intel Xeon).", "Together these used 8.3 vCPU-hours."]}}